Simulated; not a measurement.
{"formula": "Na2ZnRh2O6", "space_group": "C2/m", "property": "electric field gradients and quadrupole couplings", "method": {"name": "r²SCAN", "program": "dft", "known_error": "In our tests on 74 crystals, none a known magnet or with a U, 83 quadrupole couplings lay typically 10% from the measured ones, but small ones can be far off, and in four salts with nearly degenerate d orbitals Fe's Mössbauer splittings were mostly 1.6 to 3 times too large."}, "notes": ["The gradients are for atoms at rest. Vzz is the tensor's principal value of largest size. A coupling is the size of eQVzz/h, for the isotope's tabulated quadrupole moment Q (Stone, IAEA, INDC(NDS)-0833, 2021). A site's number counts its element's sites in the structure's order.", "The gradients are those of the magnetic state, whose order, uneven filling of the orbitals or slight distortion can give a site a gradient or an asymmetry that the structure's symmetry forbids. Where it makes a site's atoms differ, the largest is given. An NQR line leaves out the hyperfine field of that order, which would split it.", "The remaining notes are on the crystal's structure and ground state.", "r²SCAN can choose the wrong magnetic order, or give one to a crystal that really has none."], "caution": "The crystal's structure or ground state is in some doubt; see the notes after the results.", "structure": {"cell": {"a": 5.284, "b": 9.147, "c": 5.621, "beta": 107.31}, "sites": [["Na", "4g", 0, 0.162, 0], ["Zn", "2c", 0, 0, 0.5], ["Rh", "4h", 0, 0.3322, 0.5], ["O", "4i", 0.267, 0, 0.3152], ["O", "8j", 0.232, 0.181, 0.6967]], "relaxed_in": "r²SCAN", "starting_structure": "a calculated one from the Alexandria database"}, "values": {"sites": {"Na": {"Vzz_1e21_V_per_m2": -0.86, "asymmetry": 0.31, "Vzz_axis": "at 43° to its shortest bond (to O)", "isotope": "23Na", "quadrupole_coupling_size_MHz": 2.17, "highest_NQR_line_MHz": 1.1}, "Zn": {"Vzz_1e21_V_per_m2": -5.48, "asymmetry": 0.61, "isotope": "67Zn", "quadrupole_coupling_size_MHz": 16.2, "highest_NQR_line_MHz": 4.56}, "Rh": {"Vzz_1e21_V_per_m2": -14.6, "asymmetry": 0.14}, "O1": {"Vzz_1e21_V_per_m2": -5.58, "asymmetry": 0.29, "isotope": "17O", "quadrupole_coupling_size_MHz": 3.46, "highest_NQR_line_MHz": 1.02}, "O2": {"Vzz_1e21_V_per_m2": 5.28, "asymmetry": 0.78, "isotope": "17O", "quadrupole_coupling_size_MHz": 3.27, "highest_NQR_line_MHz": 0.897}}}, "ground_state": {"method": "r²SCAN", "program": "dft", "energy_above_hull_meV_per_atom": 39, "magnetic_order": "ferromagnetic", "kind_of_order_is_decided_in_this_method": false}, "notes_on_the_results": {"notes": ["The remaining notes are on the crystal's structure and ground state.", "The magnetic order is undecided, since the lowest states are too close to rank with confidence.", "The gap depends on the order: in r²SCAN and on the same k-points, another state, with opposed spins and no net moment, has a gap that is 0.10 eV wider.", "Without a U, the gap in r²SCAN of a compound with moments on an open d shell can be several times too narrow.", "The ground state leaves out spin–orbit coupling, which is strong on Rh, and can change or remove the moments, and with them the order and any gap."]}, "run_times": {"this_property": ["r²SCAN single point with electric field gradients (11 atoms, 288 k-points, spin-polarised): 11 s on 16 vCPUs (AMD EPYC)."]}}